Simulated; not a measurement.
{"formula": "Ra2LaCu2CoO7", "space_group": "Pmmm", "property": "relaxed structure and formation energy", "method": {"name": "r²SCAN+U (U = 3 eV on Cu and 2.3 eV on Co)", "program": "dft", "known_error": "On oxides, oxysalts and halides of mono- and divalent Cu in our tests, each left out of the fit of its elements' energies, it missed measured formation enthalpies by 0.02 eV per atom on average."}, "notes": ["One compound that might be among its lowest competing phases, Ra₈Co₇O₂₁ (structure by analogy, space group Fdd2, with 72 atoms in its primitive cell), went uncalculated, so the energy above the hull may be too low.", "DFT took every step of the relaxation. No distortion of lower symmetry was looked for, except any that an order of spins or orbitals brings, so the crystal may be unstable against one.", "The values with spin–orbit coupling rest on a further run, with no atom moved and the spins started along c. All the others leave it out.", "The hull is built from a list of measured and predicted phases of these elements, in the same method. Most of those were relaxed by a learned potential and then loosely by DFT, which in a few left the potential's cell as it was.", "The energies of the metals with a U, and of O₂, F₂ and Cl₂, each have a shift that is fitted to measured formation enthalpies.", "A label such as O1 counts that element's sites, in the structure's order.", "The formation energy is relative to bcc Ra, double hcp La, Cu's fitted energy, Co's fitted energy and O₂'s fitted energy.", "Our list of phases has no other structure of this formula, so none was compared.", "Nearly all the compounds of Ra from which the hull is built are copies of like elements' compounds, so a missing competing phase is likelier than usual.", "Radium has no stable isotope, so this crystal is radioactive.", "Its gap is called direct or indirect in the zone of the magnetic cell, which is twice as large as the crystal's primitive cell and folds its bands.", "In our tests on ten oxides and oxychlorides of divalent Cu, the gap in r²SCAN with a U missed measured ones by 0.4 eV on average, and was from 1.0 too narrow to 0.4 too wide.", "r²SCAN+U can choose the wrong magnetic order, or give one to a crystal that really has none.", "Where Cu is beyond divalent, the gap and the moments can be false: r²SCAN with a U gave both to LaCuO₃, whose films are paramagnetic metals (Wang et al., arXiv:2504.07369, 2025)."], "caution": "Some of these results are doubtful; see the notes after them.", "structure": {"cell": {"a": 3.965, "b": 3.936, "c": 12.092}, "sites": [["Ra", "2q", 0, 0, 0.3168], ["La", "1a", 0, 0, 0], ["Cu", "2t", 0.5, 0.5, 0.1457], ["Co", "1h", 0.5, 0.5, 0.5], ["O", "1d", 0.5, 0, 0.5], ["O", "2r", 0, 0.5, 0.1305], ["O", "2s", 0.5, 0, 0.1285], ["O", "2t", 0.5, 0.5, 0.3519]], "relaxed_in": "r²SCAN+U (U = 3 eV on Cu and 2.3 eV on Co)", "before_relaxation": {"source": "a guess, made by putting other elements into another crystal's structure, with its cell estimated from like compounds, by learned potentials and a fit to DFT's volumes", "space_group": "Pmmm", "cell": {"a": 3.934, "b": 3.949, "c": 11.981}, "sites": [["Ra", "2q", 0, 0, 0.3168], ["La", "1a", 0, 0, 0], ["Cu", "2t", 0.5, 0.5, 0.1481], ["Co", "1h", 0.5, 0.5, 0.5], ["O", "1d", 0.5, 0, 0.5], ["O", "2r", 0, 0.5, 0.1346], ["O", "2s", 0.5, 0, 0.1335], ["O", "2t", 0.5, 0.5, 0.3505]]}}, "values": {"formation_energy_eV_per_atom": -2.074, "energy_above_hull_meV_per_atom": 29, "band_gap_eV": 0.43, "gap_is_direct": true, "least_direct_gap_eV": 0.43, "density_g_per_cm3": 7.82, "volume_Å3_per_atom": 14.52, "magnetic_order": "antiferromagnetic", "kind_of_order_is_decided_in_this_method": true, "net_moment_μB_per_formula_unit": 0.0, "formation_energy_with_spin_orbit_eV_per_atom": -2.074, "band_gap_with_spin_orbit_eV": 0.4, "dimensions_of_bonding": 3, "is_polar": false, "nearest_neighbours_Å": {"Co–O": 1.79, "Cu–O": 1.98, "La–O": 2.52, "Ra–O": 2.83}, "neighbours": {"Ra": "10 O at 2.83 to 3.02 Å", "La": "8 O at 2.52 Å [LaO₈ cube]", "Cu": "5 O (2 at 1.98, 2 at 1.99 and 1 at 2.49 Å) [CuO₅ square pyramid]", "Co": "4 O (2 at 1.79 and 2 at 1.97 Å) [CoO₄ square]", "O1": "2 Co at 1.97 Å (180° apart) and 4 Ra at 2.97 Å", "O2 and O3": "2 Cu at 1.98 to 1.99 Å (168 to 169° apart), 2 La at 2.52 Å and 2 Ra at 2.99 to 3.02 Å", "O4": "1 Co at 1.79 Å, 1 Cu at 2.49 Å (Co–O–Cu 180°) and 4 Ra at 2.83 Å"}, "shortest_distances_of_other_pairs_Å": {"La–Cu": 3.3, "Ra–Cu": 3.48, "Cu–Cu": 3.52, "Ra–Co": 3.56, "Ra–La": 3.83, "Ra–Ra": 3.94, "La–La": 3.94, "Co–Co": 3.94}, "lowest_mixture_of_other_formulas": [{"formula": "Ra2LaCu3O6", "space_group": "P4/mmm", "share_of_atoms": 0.615, "formation_energy_eV_per_atom": -2.095, "structure_is_by_analogy": true}, {"formula": "RaCoO3", "space_group": "P6_3/mmc", "share_of_atoms": 0.256, "formation_energy_eV_per_atom": -1.898, "structure_is_by_analogy": true}, {"formula": "LaCoO3", "space_group": "R-3c", "share_of_atoms": 0.128, "formation_energy_eV_per_atom": -2.546, "structure_is_from": "the Materials Project"}], "energy_above_that_mixture_meV_per_atom": 29}, "notes_on_the_results": {"notes": ["Through its 10 O, Ra shares faces with 4 Ra, 1 La and 4 Cu, edges with 1 Ra and 4 Co, and corners with 6 Ra and 4 La. Through its 8 O, La shares faces with 2 Ra, edges with 4 La and 8 Cu, and corners with 8 Ra. Through its 5 O, Cu shares faces with 4 Ra, edges with 4 La, and corners with 4 Cu (Cu–O–Cu 168 to 169°) and 1 Co. Through its 4 O, Co shares edges with 8 Ra, and corners with 2 Cu and 2 Co (Co–O–Co 180°).", "The relaxed crystal is itself among the listed phases, one built by analogy with a form of Ba₂LaCu₂CoO₇.", "Occupations of the d shells' natural orbitals, out of 1 for each spin, with U = 2.3 eV on Co and 3 eV on Cu: Cu, majority 1.00 × 3, 0.98, 0.97 and minority 1.00 × 3, 0.97, 0.44; Co, majority 1.00 × 3, 0.96, 0.58 and minority 1.00, 0.93, 0.41, 0.18, 0.16.", "The electrons with a U may settle in several states, and this is the lowest that a search found in this cell. The orbitals with a U have less symmetry than the starting structure, and the atoms were free to follow."]}, "run_times": {"relaxation_and_ground_state": ["r²SCAN+U single point, 7 runs: from 54 s (13 atoms, 140 k-points, light settings) to 1.8 min (26 atoms, 18 k-points, spin-polarised, light settings) on 4 vCPUs (Intel Xeon), summing to 9.5 min.", "r²SCAN+U single point, 18 runs (spin-polarised, light settings): from 27 s (13 atoms, 140 k-points) to 2.7 min (26 atoms, 72 k-points) on 16 vCPUs (Intel Xeon), summing to 17 min.", "r²SCAN+U search for the lowest filling of the orbitals, 2 runs (spin-polarised, light settings): 63 s (26 atoms, 9 k-points) and 6.6 min (13 atoms, 12 k-points) on 4 vCPUs (Intel Xeon).", "r²SCAN+U relaxation, 9 runs (spin-polarised): from 60 s (26 atoms, 100 k-points, 2 steps) to 9.8 min (26 atoms, 48 k-points, 14 steps) on 16 vCPUs, summing to 52 min.", "r²SCAN+U single point with band energies, 3 runs (26 atoms, spin-polarised): from 53 s (48 k-points, bands at 10 k-points) to 2.6 min (100 k-points, bands at 131 k-points) on 16 vCPUs (Intel Xeon), summing to 5.4 min.", "r²SCAN+U+SOC single point with band energies (26 atoms, 48 k-points, bands at 10 k-points): 11 min on 16 vCPUs (Intel Xeon).", "Together these used 24 vCPU-hours."]}}